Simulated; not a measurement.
{"formula": "CdIn2Te4", "space_group": "I-4", "property": "core-level binding energy in X-ray photoemission", "of": {"line": "In 3d5/2"}, "method": {"name": "HSE06 without the valence electrons' spin–orbit coupling, with a core electron taken out of one atom in a supercell of 56 atoms, and the valence electrons relaxed (ΔSCF)", "program": "dft", "known_error": "In our tests without moments, this calculation in HSE06 put 15 measured lines of elements past Ti too low by 0.4 to 2.8 eV, so only differences between one element's crystals should be set against measurements."}, "notes": ["The hole leaves the supercell charged. The DFT code adds 0.19 eV for its periodic images, with the electrons' permittivity of 8.4 to 8.5 that it gives in r²SCAN.", "Counted from the valence band's top, an energy tells as much of that top as of the atom's charge, and a spectrum that is counted from the Fermi level would lie higher.", "If the valence band's top is mainly of the p states of Te, spin–orbit coupling would raise it, and the energy with it, by tenths of an eV.", "The sites of In are numbered as the structure lists them, and a value without a site is the mean over its atoms.", "The energies are the calculation's own, with no measured line to set their scale. In the supercell, the DFT code's search for a lower state of the electrons was off. Satellites, vibrations and surfaces are left out.", "The remaining notes are on the crystal's structure and ground state.", "The gap in r²SCAN+rVV10 is typically 20 to 30% too narrow, by our tests.", "With spin–orbit coupling a gap in r²SCAN+rVV10 is usually too narrow, so it needn't be nearer the real one than the gap without."], "values": {"binding_energy_from_the_valence_band_top_eV": 441.47, "binding_energy_from_the_valence_band_top_by_site_eV": {"In1": 441.45, "In2": 441.49}, "counted_from": "the valence band's top"}, "structure": {"cell": {"a": 6.292, "c": 12.475}, "sites": [["Cd", "2a", 0, 0, 0], ["In", "2b", 0, 0, 0.5], ["In", "2c", 0, 0.5, 0.25], ["Te", "8g", 0.2236, 0.2721, 0.6376]], "relaxed_in": "r²SCAN+rVV10", "starting_structure": "a measured one from the Crystallography Open Database"}, "ground_state": {"method": "r²SCAN+rVV10", "program": "dft", "energy_above_hull_meV_per_atom": 0, "magnetic_order": "none"}, "notes_on_the_results": {"notes": ["The same calculation in plain r²SCAN gives a mean of 444.02 eV. Part of that difference is the core's own, and alike in all of the element's crystals."]}, "run_times": {"this_property": ["HSE06 single point (7 atoms, 72 k-points): 24 s on 16 vCPUs (AMD EPYC).", "r²SCAN DFPT permittivity and Born charges with their ground state (7 atoms, 75 k-points, 6×6×6 k-mesh for the density and further k-points of its own for the field's response): 34 s on 16 vCPUs (AMD EPYC).", "pydefect, image-charge correction: 2 s on 4 vCPUs (AMD EPYC).", "HSE06 ΔSCF core-level binding energy from a ground state and a spin-polarised core-hole run, 2 runs (56 atoms, 9 k-points): 90 min to 1.9 h each on 32 vCPUs (Intel Xeon).", "r²SCAN+rVV10 single point (7 atoms, 72 k-points): 14 s on 4 vCPUs (Intel Xeon).", "r²SCAN single point (7 atoms, 72 k-points): 14 s on 4 vCPUs (Intel Xeon).", "r²SCAN ΔSCF core-level binding energy from a ground state and a spin-polarised core-hole run, 2 runs (56 atoms, 9 k-points): 2.8 to 3.1 min each on 16 vCPUs (AMD EPYC).", "Together these used 111 vCPU-hours."]}}